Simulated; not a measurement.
{"formula": "BaYCuTeSe2", "space_group": "Cmcm", "property": "spin–orbit splittings at the band edges", "method": {"name": "r²SCAN with spin–orbit coupling", "program": "dft", "known_error": "In our tests on 11 semiconductors with no atom heavier than tellurium, r²SCAN's split-off energies were typically 5% under the measured ones (in Carrier and Wei, arXiv:cond-mat/0403409), while its gaps are usually too narrow, and its spin splittings have had only one test against measurement (Sakano et al., arXiv:1205.3005)."}, "notes": ["The bands, and so the gap, were made self-consistent with spin–orbit coupling, with no atom moved.", "The crystal has an inversion, which with time reversal keeps every level twofold, so no band's spins are split.", "Coordinates of k are in the reciprocal axes of the conventional cell.", "The remaining notes are on the crystal's structure and ground state.", "r²SCAN+rVV10 puts Cu's and Ag's filled d levels too high, so such a compound's gap is typically 0.6 to 1.1 eV too narrow, and can close."], "caution": "Some of these results are doubtful; see the notes after them.", "structure": {"cell": {"a": 4.211, "b": 14.361, "c": 11.127}, "sites": [["Ba", "4c", 0, 0.2317, 0.25], ["Y", "4a", 0, 0, 0], ["Cu", "4c", 0, 0.5294, 0.25], ["Te", "4c", 0, 0.9194, 0.25], ["Se", "8f", 0, 0.3729, 0.5679]], "relaxed_in": "r²SCAN+rVV10", "starting_structure": "a calculated one from the Open Quantum Materials Database"}, "values": {"r²SCAN_gap_without_the_coupling_eV": 1.0, "r²SCAN_gap_with_the_coupling_eV": 0.91, "valence_top_at": "Γ", "conduction_bottom_at": "zone-boundary point k = (0, 1, 0)", "valence_spin_splitting_meV": 0, "valence_spin_splitting_coefficient_α_eV_Å": 0, "conduction_spin_splitting_meV": 0, "conduction_spin_splitting_coefficient_α_eV_Å": 0}, "ground_state": {"method": "r²SCAN+rVV10", "program": "dft", "energy_above_hull_meV_per_atom": 33, "magnetic_order": "none"}, "notes_on_the_results": {"notes": ["Without the coupling, the valence edge at Γ has three levels within 458 meV. With it, the second pair of levels there lies 244 meV lower than the first, and the third 627 meV lower. The closest fit to one threefold level has a split-off energy of 364 meV. That doesn't count as a value, since levels so far apart may be unrelated, and fit by chance.", "Without the coupling, the conduction edge isn't a threefold level that lies clear of the other bands, so it gets no split-off energy."]}, "run_times": {"this_property": ["r²SCAN single point, 2 runs (12 atoms): 11 s (24 k-points) and 23 s (108 k-points) on 4 vCPUs (AMD EPYC).", "r²SCAN single point with band energies, 2 runs (12 atoms, 24 k-points): 12 s (bands at 8 k-points) and 27 s (bands at 53 k-points) on 4 vCPUs (AMD EPYC).", "r²SCAN+SOC single point with band energies (12 atoms, 24 k-points, with a search for the band edges over many further k-points): 24 s on 16 vCPUs (AMD EPYC).", "Together these used 11 vCPU-minutes."]}}